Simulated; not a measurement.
{"formula": "LaYNi2Si2", "space_group": "P-3m1", "property": "Bader charges", "method": {"name": "r²SCAN, with Bader's analysis of the density", "program": "our DFT code", "known_error": "In our tests on over 100 crystals, our DFT code's and VASP's mean charges of an element differed by 0.01 e in the median, and by about 0.3 e at most, in perchlorates, where our DFT code's match a calculation with all the electrons."}, "notes": ["A Bader charge is not an oxidation state: in a salt it's usually smaller, and in an alloy it also counts how the atoms share the space.", "Our own script averages the atoms' charges, and gives any maximum of the density on a bond between two like atoms of a non-metal or metalloid to those atoms.", "Electrons between the atoms, as in an electride, count as an atom's unless the density has a maximum there."], "structure": {"cell": {"a": 3.99, "c": 8.398}, "sites": [["La", "1a", 0, 0, 0], ["Y", "1b", 0, 0, 0.5], ["Ni", "2d", "1/3", "2/3", 0.264], ["Si", "2d", "1/3", "2/3", 0.7365]], "relaxed_in": "r²SCAN", "starting_structure": "a calculated one from the Alexandria database"}, "values": {"mean_charges_e": {"La": 1.48, "Y": 1.76, "Ni": -0.9, "Si": -0.72}, "mean_basin_volumes_Å3": {"La": 22.1, "Y": 15.2, "Ni": 18.2, "Si": 21.1}}, "ground_state": {"method": "r²SCAN", "program": "our DFT code", "energy_above_hull_meV_per_atom": 27, "magnetic_order": "none"}, "run_times": {"this_property": ["Our DFT code, r²SCAN single point with Bader charges (6 atoms, 882 k-points): 20 s on 4 vCPUs (AMD EPYC)."]}}